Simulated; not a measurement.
{"material": "amorphous Mg₃₉Al₃₅Si₂₆ oxide", "nominal_atomic_percent": {"Al": 14.37, "Mg": 16.02, "O": 58.93, "Si": 10.68}, "how_its_cells_were_made": "The learned potential PET-MAD-S 1.6 cooled 6 melts of about 98 atoms (starting temperature 3500 to 4200 K) at 77 to 92 K/ps, with its pressure corrected to DFT's, to 45% of their starting temperature, and then to 300 K in a few ps. VASP, in r²SCAN+rVV10 without spin, then relaxed each glass's atoms and volume at 0 K. Springs kept the hot anions from pairing. So fast a quench leaves more disorder than a real glass has, and the composition may really crystallise or unmix.", "cell": "Number 2 of 6. One cell's values scatter about the glass's.", "atoms_in_the_cell": {"Al": 14, "Mg": 16, "O": 57, "Si": 10}, "structure": {"method": "A learned potential's quench, last relaxed in r²SCAN+rVV10 by our DFT code.", "cubic_cell_side_angstrom": 10.278, "positions_angstrom": {"Al": [[5.46, 0.46, 9.36], [6.18, 2.89, 8.68], [1.62, 8.98, 7.35], [7.26, 1.06, 3.34], [0.81, 0.93, 0.86], [3.23, 2.33, 10.01], [1.58, 4.71, 8.52], [3.01, 9.37, 10.09], [7.69, 6.62, 1.66], [4.46, 8.6, 7.23], [7.98, 3.97, 3.07], [3.52, 9.1, 4.66], [0.19, 3.99, 5.64], [8.92, 9.1, 1.99]], "Mg": [[8.35, 2.38, 0.22], [5.58, 9.69, 1.92], [5.61, 0.91, 6.17], [5.24, 5.0, 0.63], [10.1, 7.56, 9.87], [9.87, 6.76, 3.45], [0.83, 4.16, 0.94], [9.24, 0.9, 5.95], [7.54, 8.87, 8.1], [7.56, 8.69, 4.93], [0.69, 9.55, 3.73], [9.39, 6.27, 6.96], [3.36, 3.79, 5.82], [6.57, 6.46, 6.37], [2.94, 5.18, 3.28], [5.62, 4.85, 4.3]], "O": [[3.83, 6.14, 0.11], [3.13, 9.07, 8.35], [8.42, 2.23, 2.49], [8.96, 6.22, 8.93], [9.1, 8.6, 3.73], [9.11, 2.82, 6.1], [7.07, 5.72, 0.32], [6.13, 7.09, 4.56], [2.91, 8.11, 6.03], [0.4, 4.56, 7.31], [3.72, 1.75, 6.1], [1.25, 6.04, 9.69], [6.75, 1.53, 9.81], [0.6, 9.24, 8.86], [2.14, 8.12, 0.68], [3.07, 4.9, 7.66], [1.41, 7.76, 4.07], [9.2, 4.27, 0.67], [9.82, 3.75, 3.77], [4.91, 9.43, 5.68], [6.28, 3.8, 2.18], [7.49, 10.09, 2.15], [1.89, 3.42, 9.71], [6.56, 2.53, 6.96], [4.34, 8.6, 3.17], [0.19, 9.92, 1.81], [8.56, 9.11, 9.84], [7.08, 3.46, 4.56], [4.5, 1.9, 8.88], [2.48, 0.23, 4.3], [5.07, 6.94, 7.66], [8.78, 0.14, 7.64], [9.24, 7.41, 1.42], [4.67, 9.76, 0.27], [7.37, 0.47, 4.99], [5.53, 1.35, 2.87], [2.39, 0.77, 0.16], [1.29, 0.31, 6.54], [5.34, 4.47, 8.88], [8.09, 5.69, 3.06], [0.77, 2.35, 1.93], [0.79, 7.46, 6.83], [2.6, 5.59, 5.11], [5.12, 4.86, 6.22], [7.83, 5.02, 6.51], [4.14, 3.54, 3.75], [5.78, 9.7, 7.99], [1.57, 2.78, 5.36], [7.94, 7.77, 6.6], [4.68, 5.91, 2.81], [7.79, 3.68, 9.03], [0.11, 5.82, 5.13], [4.08, 3.01, 1.15], [1.77, 5.63, 1.84], [10.08, 1.02, 4.15], [9.85, 1.22, 9.92], [6.39, 7.74, 2.01]], "Si": [[8.3, 5.02, 9.76], [9.53, 10.15, 9.03], [10.0, 2.26, 3.18], [4.61, 5.35, 7.71], [4.96, 2.84, 2.52], [7.63, 3.47, 6.14], [1.55, 6.83, 5.44], [2.26, 1.28, 5.6], [5.34, 7.32, 3.17], [2.37, 6.51, 0.56]]}}, "density": {"method": "The volume that VASP's r²SCAN+rVV10 gave after the learned potential's quench.", "known_error": "It was 4% from the measured density (root mean square) in 45 oxide glasses and dense films.", "g_per_cm3": 3.0}, "thermal_conductivity": {"method": "Calculated by the harmonic theory of Allen and Feldman, in r²SCAN+rVV10 without spin, by our plane-wave PAW DFT code. That relaxed the cell's atoms again at its volume, to 0.003 eV/Å, and found its force constants by perturbation theory, at 500 eV and Γ. They were interpolated to 4×4×4 wavevectors, with the long-ranged forces of the Born charges. A mode's diffusivity sums its couplings to the others by the heat flux, and we gave that sum's delta function a Gaussian's standard deviation of 1.5 meV, which is four spacings of the lower half of the modes. The modes have Bose–Einstein statistics, and the structure is frozen at every temperature. Anharmonicity, the long free paths of sound waves, any electrons' heat and a film's interfaces are left out.", "known_error": "It usually reads low, and it failed its check on films. For about 55 bulk oxide glasses at room temperature, it gave a median 0.8 of the measured value, and 0.65 to 1.1 for eight in ten. About a quarter of those were measured as diffusivities, which we multiplied by our own heat capacities. For 19 oxide and nitride films the median was 0.8 too, but that range was 0.5 to 1.6, and it predicted the changes between one laboratory's films no better than assuming none. In–Zn and In–Ga–Zn oxides read 0.45 to 0.75, and no oxide of Hf or Zr could be checked. Other temperatures are nearly unchecked, and the cold values can be much lower still, as Si₃N₄'s was at 100 K.", "at_300_k_w_per_m_k": 1.25, "along_x_y_and_z_at_300_k_w_per_m_k": [1.21, 1.41, 1.12], "by_temperature_w_per_m_k": {"100 K": 0.525, "150 K": 0.804, "200 K": 1.0, "250 K": 1.15, "300 K": 1.25, "400 K": 1.37, "500 K": 1.45, "600 K": 1.49}}, "dielectric_response": {"method": "Perturbation theory in r²SCAN+rVV10 by our DFT code, on a shifted 2×2×2 mesh, with the ions' part from the harmonic modes at Γ. One soft mode can dominate that part in a cell.", "known_error": "These weren't themselves checked against measurements. In 356 oxide cells both constants were a median 2% above those of a method in VASP, whose static constant erred by about 25% against measured oxides. That one was 1.6 to 1.8 times too high for five of nine films with much La or Zr, and only 0.4 to 0.6 of the four highest measured constants, those of Nb₂O₅, SrTa₂O₆, LaLuO₃ and a bismuth borate.", "electronic_dielectric_constant": 2.7, "static_dielectric_constant": 8.27, "mean_born_charges_e": {"Al": 2.7, "Mg": 2.03, "O": -1.77, "Si": 3.04}}, "run_times": ["r²SCAN+rVV10 relaxation, perturbation theory with a field and Allen–Feldman sums in our DFT code (97 atoms): 414 s on 16 vCPUs (AMD EPYC)."]}